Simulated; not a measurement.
{"formula": "BaCu2Al9", "space_group": "I4_1/amd", "property": "optical response and colour of a metal", "method": {"name": "r²SCAN", "program": "dft", "known_error": "In our tests on 21 metals, its reflectance near 633 nm missed the measured one by 4 percentage points in the median, but by 19 to 28 in copper, TiN and AuAl₂, and in an earlier test by 38 in VN."}, "notes": ["The spectrum is that of independent particles, without local fields or spin–orbit coupling. The free electrons' damping isn't calculated, but taken as 0.1 eV. The transitions between bands are smeared by 0.1 eV, and their lifetimes, which would smooth peaks and dips, are left out.", "A reflectance is a flat surface's at normal incidence, and the colour is that of its mirror reflection in daylight. They and ε are means over polarisations. The film is free-standing and has that mean ε, and the sunlight is AM1.5G. The sphere is far smaller than the wavelength, and a value for a range is a mean over photon energy.", "The lowest plasmon is taken as the first energy at which ε₁ rises through zero with an ε₂ under 2, or under 5 if that zero is sharp. The strongest peak of energy loss can lie far higher. Over 8 eV ε₁ often grazes zero, so the plasmon can be many eV wide, and another zero could have counted. Its energy hasn't been tested against measurement."], "structure": {"origin_choice": 2, "cell": {"a": 10.809, "c": 7.215}, "sites": [["Ba", "4a", 0, 0.75, 0.125], ["Cu", "8d", 0, 0, 0.5], ["Al", "4b", 0, 0.25, 0.375], ["Al", "32i", 0.1246, 0.0491, 0.19]], "relaxed_in": "r²SCAN", "starting_structure": "a calculated one from the Alexandria database"}, "values": {"unscreened_plasma_energy_of_free_electrons_eV": 4.48, "least_unscreened_plasma_energy_over_polarisations_eV": 3.95, "polarisation_of_plasmon_and_onset": "along c", "lowest_plasmon_eV": 13.31, "interband_onset_eV": null, "reflectance_percent": {"450 nm": 72, "550 nm": 75, "633 nm": 78, "650 nm": 78}, "permittivity_at_633_nm": {"ε1": -26, "ε2": 26}, "interband_ε2": {"0.5 eV": 189, "0.75 eV": 118, "1 eV": 84, "1.25 eV": 58, "1.5 eV": 44, "2 eV": 24, "3 eV": 14, "5 eV": 4.4}, "plasmonic_quality_−ε1/ε2_at_633_nm": 1.0, "colour_CIELAB": {"L*": 89, "a*": 1, "b*": 2, "C*": 3}, "sunlight_absorbed_by_an_opaque_piece_percent": 22, "daylight_through_a_10_nm_film_percent": 15, "width_of_hyperbolic_range_eV": 0.0, "absorption_of_a_small_sphere_in_water_um2_per_um3": {"400 to 700 nm": 9.2, "700 to 1350 nm": 2.0}, "mean_interband_ε2_from_800_to_2500_nm": 91}, "ground_state": {"method": "r²SCAN", "program": "dft", "energy_above_hull_meV_per_atom": 64, "magnetic_order": "none"}, "notes_on_the_results": {"notes": ["The free electrons' plasma energy is 4.48 eV (3.9 across c and 5.4 along c). The plasmon is given for light polarised along c, where the crystal conducts best. With the transitions between bands, the lowest plasmon lies at 13.31 eV, where that polarisation's ε₁ rises through zero and ε₂, with the free electrons' part, is 0.29.", "For light polarised along c, the ε₂ of the transitions between bands is already over 1 at 0.3 eV, the lowest energy that is looked at, so no onset is given. A clear window, in which it stays under 1 just above the plasmon, is looked for only where the plasmon lies under 5 eV.", "At 633 nm, depending on the polarisation, it reflects 77% across c and 81% along c, a contrast of 5 points by the unrounded values.", "The absorption of a small sphere of it in water has no strong, clear peak between 0.5 and 5 eV, but rises to 81 μm² per μm³ by 5 eV. The sphere's plasmon needs ε₁ near −3.5 and a small ε₂."]}, "run_times": {"this_property": ["r²SCAN single point with independent-particle optics (24 atoms, 160 k-points, 80-point k-mesh for the optics, 212 bands, k·p interpolation between the k-points): 55 s on 16 vCPUs (AMD EPYC)."]}}